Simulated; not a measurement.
{"formula": "Hf6NiIr5", "space_group": "Immm", "property": "plasma frequency and Fermi velocity", "method": {"name": "r²SCAN", "program": "The DFT code and BoltzTraP2 26.3.1", "known_error": "In our tests on 28 metals, its plasma frequencies missed the measured ones by 13% in the median and were mostly too high, most of all in the magnets Fe and FeSn, at 1.7 and 2.6 times the measured."}, "notes": ["BoltzTraP2 interpolated the bands from 1173 irreducible k-points. The sums over the Fermi surface are at 300 K, without spin–orbit coupling. The plasma frequency is Drude's, unscreened. All electrons are taken to have one mean free path λ, which isn't calculated. Correlations that make electrons heavier are left out."], "structure": {"cell": {"a": 4.514, "b": 6.683, "c": 13.652}, "sites": [["Hf", "4g", 0, 0.2393, 0], ["Hf", "8l", 0, 0.257, 0.3359], ["Ni", "2b", 0, 0.5, 0.5], ["Ir", "2c", 0.5, 0.5, 0], ["Ir", "4i", 0, 0, 0.1787], ["Ir", "4j", 0.5, 0, 0.3408]], "relaxed_in": "r²SCAN", "starting_structure": "a calculated one from the Alexandria database"}, "values": {"plasma_frequency_eV": 4.37, "rms_fermi_velocity_1e5_m_per_s": 4.66, "resistivity_times_mean_free_path_1e-16_ohm_m2": 12.8, "lowest_plasma_frequency_eV": 3.26, "highest_plasma_frequency_eV": 5.91, "resistivity_times_mean_free_path_along_best_axis_1e-16_ohm_m2": 7.12, "resistivity_times_mean_free_path_along_worst_axis_1e-16_ohm_m2": 21.6}, "ground_state": {"method": "r²SCAN", "program": "dft", "energy_above_hull_meV_per_atom": 81, "magnetic_order": "none"}, "notes_on_the_results": {"notes": ["The plasma frequency is 5.91 eV along b, 3.43 along c and 3.26 along a, with a root mean square of 4.37. On their own k-mesh, these sums have 0.58 states per eV and atom at the Fermi level.", "The resistivity times λ is 7.12 × 10⁻¹⁶ Ω m² along b, 20.7 along c and 21.6 along a, with a harmonic mean of 12.8."]}, "run_times": {"this_property": ["r²SCAN single point with band energies, 8 runs (12 atoms, 192 k-points): from 15 s (bands at 66 k-points) to 68 s (bands at 586 k-points) on 16 vCPUs (Intel Xeon), summing to 6.1 min.", "BoltzTraP2, band interpolation and Boltzmann transport, 4 runs (12 atoms, 8 bands): from 3 s (66 irreducible k-points) to 8 s (1,173 irreducible k-points) on 4 vCPUs (AMD EPYC), summing to 18 s.", "Together these used 98 vCPU-minutes."]}}